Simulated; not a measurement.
{"series": "Rh(EtCp)* + H* → Rh* + EtCpH* (EtCpH is 1-ethylcyclopentadiene, C7H10) (EtCp is ethylcyclopentadienyl, C7H9), on the clean faces of conductors", "what_changes": "the face", "about": "These values are gathered from the members' own records, and the series may have further members that aren't given here. A pair of members is compared in the methods that have both. The methods disagree on it if two put it in opposite orders, each by more than any stated margin, and it's otherwise too close to tell if one is within that margin. Signs are counted likewise. A percentage is null where the mean size is within the margin. Agreement between methods doesn't show that they're right.", "quantities": [{"quantity": "the reaction's energy, in eV", "methods_and_checks": ["Plane-wave PAW DFT. rev-vdW-DF2 made the structures and vibrations, from starts that learned potentials proposed, and r²SCAN+rVV10, optB88-vdW and RPBE are single points on those structures. optB88-vdW is close kin to rev-vdW-DF2, so their agreement shows little, and RPBE has no dispersion, so it binds large fragments too weakly. A star marks what is adsorbed. Each fragment is alone in its cell on a clean face, where a film that grows is crowded and rough. Energies are electronic, with no zero-point energy unless they say so. Against 9 binding energies of H, O and small molecules on Ru, Rh and Ir, derived from measurements, the mean absolute error was 0.33 eV (29% of the mean size) in rev-vdW-DF2, 0.49 (43%) in r²SCAN+rVV10, 0.33 (29%) in optB88-vdW and 0.29 (25%) in RPBE. In rev-vdW-DF2, all of them were too strong. RPBE's error is mostly that of NH₃ and two alkanes, which it binds too weakly or not at all. In rev-vdW-DF2, 7 differences between them of over 0.2 eV (0.61 on average) were 25% off, and 100% had the right sign. So rev-vdW-DF2 missed our pass mark (0.2 eV and 25%, with differences under 50% off and 85% right in sign). Trends between faces are barely tested. No measured case had a halogen, a precursor or a large ligand, or was on Mo or a compound. In all 26 whole reactions that were checked against tabulated enthalpies (of metal halides, carbonyls and RuO₄), all four methods put the way from the gaseous precursor to the film too far uphill, by a mean 1.6 to 1.9 eV a molecule (47% to 57% of the mean size). Their spread doesn't show this error, and how it's shared among the steps is unknown."], "members": [{"member": "Rh(100)", "rev-vdW-DF2": 0.48, "r²SCAN+rVV10": 0.51, "optB88-vdW": 0.49, "RPBE": 1.02}, {"member": "Rh(111)", "rev-vdW-DF2": 0.78, "r²SCAN+rVV10": 0.81, "optB88-vdW": 0.78, "RPBE": 1.41}, {"member": "Rh(211)", "note": "Rh(EtCp)* has a ring that lies on the slab, and holds its Rh by only one carbon, so it's well on the way to splitting.", "rev-vdW-DF2": 0.42, "r²SCAN+rVV10": 0.52, "optB88-vdW": 0.34, "RPBE": 0.35}], "agreement": {"margin": 0.05, "all methods but RPBE": {"on_each_member's_sign": {"agree": 3, "disagree": 0}, "on_each_pair's_order": {"agree": 2, "disagree": 0, "too_close_to_tell": 1}}, "all methods": {"on_each_member's_sign": {"agree": 3, "disagree": 0}, "on_each_pair's_order": {"agree": 2, "disagree": 0, "too_close_to_tell": 1}}, "r²SCAN+rVV10 against rev-vdW-DF2": {"on_each_member's_sign": {"agree": 3, "disagree": 0}, "on_each_pair's_order": {"agree": 2, "disagree": 0, "too_close_to_tell": 1}, "mean_difference": 0.0533, "mean_absolute_difference_as_percent_of_the_mean_size": 9.5, "mean_absolute_difference_in_changes_between_members_as_percent_of_their_mean_size": 19.4}, "optB88-vdW against rev-vdW-DF2": {"on_each_member's_sign": {"agree": 3, "disagree": 0}, "on_each_pair's_order": {"agree": 3, "disagree": 0}, "mean_difference": -0.0233, "mean_absolute_difference_as_percent_of_the_mean_size": 5.4, "mean_absolute_difference_in_changes_between_members_as_percent_of_their_mean_size": 25.0}, "RPBE against rev-vdW-DF2": {"on_each_member's_sign": {"agree": 3, "disagree": 0}, "on_each_pair's_order": {"agree": 3, "disagree": 0}, "mean_difference": 0.367, "mean_absolute_difference_as_percent_of_the_mean_size": 73.8, "mean_absolute_difference_in_changes_between_members_as_percent_of_their_mean_size": 194.4}}}, {"quantity": "the barrier, as the rise from the reactants to the highest of them, the top and the products, in eV", "methods_and_checks": ["Plane-wave PAW DFT. rev-vdW-DF2 made the structures and vibrations, from starts that learned potentials proposed, and r²SCAN+rVV10, optB88-vdW and RPBE are single points on those structures. optB88-vdW is close kin to rev-vdW-DF2, so their agreement shows little, and RPBE has no dispersion, so it binds large fragments too weakly. A star marks what is adsorbed. Each fragment is alone in its cell on a clean face, where a film that grows is crowded and rough. Energies are electronic, with no zero-point energy unless they say so. Against 15 barriers of small molecules on Ru, Rh, Ir and NiAl, derived from measurements (three are those of functionals that match molecular beams, one of them RPBE), the mean absolute error was 0.41 eV (46% of the mean size) in rev-vdW-DF2, 0.50 (55%) in r²SCAN+rVV10, 0.35 (39%) in optB88-vdW and 0.16 (18%) in RPBE. On average rev-vdW-DF2 put the 7 from the gas 0.56 eV (77%) too low, the 5 splittings on the surface 0.29 eV (31%) too low and the 3 recombinations 0.28 eV (22%) too high. In rev-vdW-DF2, 29 differences between them of over 0.2 eV (0.87 on average) were 58% off, and 86% had the right sign. So rev-vdW-DF2 missed our pass mark (0.2 eV and 25%, with differences under 50% off and 85% right in sign). RPBE met it. Trends between faces are barely tested. No measured case had a halogen, a precursor or a large ligand, or was on Mo or a silicide. In all 26 whole reactions that were checked against tabulated enthalpies (of metal halides, carbonyls and RuO₄), all four methods put the way from the gaseous precursor to the film too far uphill, by a mean 1.6 to 1.9 eV a molecule (47% to 57% of the mean size). Their spread doesn't show this error, and how it's shared among the steps is unknown."], "members": [{"member": "Rh(100)", "note": "On the lowest proposed path DFT couldn't converge this step's saddle, so the barrier is only an estimate, which may be too high or too low. ", "r²SCAN+rVV10": 1.96, "optB88-vdW": 1.92, "RPBE": 2.47}, {"member": "Rh(111)", "r²SCAN+rVV10": 1.43, "optB88-vdW": 1.46, "RPBE": 1.76}, {"member": "Rh(211)", "note": "The saddle's mode hardly changes the reacting Rh–C or C–H distance, so it's mainly another motion, such as a turn, a slide or an approach to the slab. Rh(EtCp)* has a ring that lies on the slab, and holds its Rh by only one carbon, so it's well on the way to splitting. ", "rev-vdW-DF2": 1.11, "r²SCAN+rVV10": 1.19, "optB88-vdW": 1.08, "RPBE": 1.12}]}]}